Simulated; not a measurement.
{"formula": "TlDyTe2", "space_group": "R-3m", "property": "Seebeck coefficient against doping and temperature", "of": {"carriers": "electrons"}, "method": {"name": "Boltzmann equation at a constant relaxation time, on r²SCAN's bands with spin–orbit coupling and without rVV10", "program": "VASP 6.6.1 and BoltzTraP2 26.3.1", "known_error": "In our tests on 18 doped crystals with gaps under 1 eV in r²SCAN, it missed 76 measured coefficients by 24 μV/K in the median, and nine in ten by under 100."}, "notes": ["The bands are VASP's, with its own PAW files, since our DFT code can't give spin–orbit coupling with the PAW files that we made to hold 4f in the core. So their gap without the coupling can differ from the ground state's.", "BoltzTraP2 interpolated the bands from 336 k-points that symmetry leaves distinct, and misses further points near the edges by about 1 meV.", "Each mass is that of one parabolic band with as many electrons and the same conductivity or Seebeck coefficient. Those are of the electrons alone, and count the undoped crystal's own among them.", "While one sign of carrier conducts, the coefficient depends on how the relaxation time changes with energy, and not on its length. The second set of values has scattering in proportion to the density of states, which in doped crystals missed measurements by more, nearly always falling short, and sometimes had the wrong sign.", "The highest power factor is sought among the dopings of 10¹⁷ to 10²¹ per cm³ that give the coefficient the carriers' own sign, and leave the Fermi level within 0.5 eV of the gap.", "Doping only moves the Fermi level in the static crystal's bands, which is crude at 10²¹ per cm³. Phonon drag and polarons are left out, and whether the crystal can be so doped or so heated isn't calculated.", "The remaining notes are on the crystal's structure and ground state.", "Dy is calculated as trivalent, with its 4f electrons held in the core, so their moment and levels are left out. Its PAW file is pslibrary's, regenerated with an added f projector that was set by agreement with VASP.", "Without spin–orbit coupling, a narrow gap in r²SCAN+rVV10 of a compound of Sb, Te, Hg or Tl can be too wide as well as too narrow.", "With spin–orbit coupling a gap in r²SCAN+rVV10 is usually too narrow, so it needn't be nearer the real one than the gap without.", "The ground state's values with spin–orbit coupling are our DFT code's without it, plus the changes that VASP finds in r²SCAN, since our DFT code can't add it with our PAW files that hold 4f electrons in the core."], "caution": "Some of these results are doubtful; see the notes after them.", "values": {"net_doping_per_cm3": [1e+18, 1e+19, 1e+20, 1e+21], "seebeck_coefficient_microvolt_per_K": {"300 K": [-621, -423, -228, -59], "600 K": [-658, -490, -293, -103], "900 K": [-42, -477, -328, -135]}, "seebeck_coefficient_with_scattering_by_density_of_states_microvolt_per_K": {"300 K": [-590, -392, -202, -53], "600 K": [-6, -458, -274, -89], "900 K": [360, 127, -292, -113]}, "seebeck_coefficient_by_axis_microvolt_per_K": {"a": {"300 K": [-623, -424, -230, -60], "600 K": [-671, -492, -294, -104], "900 K": [-183, -496, -329, -134]}, "c": {"300 K": [-588, -389, -192, -25], "600 K": [-283, -444, -250, -70], "900 K": [400, -7, -307, -165]}}, "conductivity_over_relaxation_time_1e18_per_ohm_m_s": {"300 K": [0.049, 0.49, 4.8, 44], "600 K": [0.047, 0.45, 4.5, 41], "900 K": [0.18, 0.45, 4.2, 38]}, "conductivity_over_relaxation_time_by_axis_1e18_per_ohm_m_s": {"a": {"300 K": [0.071, 0.71, 7.0, 64], "600 K": [0.068, 0.66, 6.6, 61], "900 K": [0.21, 0.64, 6.1, 56]}, "c": {"300 K": [0.0052, 0.051, 0.48, 2.4], "600 K": [0.0047, 0.035, 0.33, 2.1], "900 K": [0.13, 0.052, 0.27, 2.1]}}, "undoped_seebeck_coefficient_microvolt_per_K": {"600 K": 191, "900 K": 115}, "undoped_seebeck_coefficient_with_scattering_by_density_of_states_microvolt_per_K": {"600 K": 517, "900 K": 340}, "undoped_seebeck_coefficient_by_axis_microvolt_per_K": {"a": {"600 K": 26, "900 K": -8}, "c": {"600 K": 555, "900 K": 392}}, "undoped_conductivity_over_relaxation_time_1e18_per_ohm_m_s": {"600 K": 0.015, "900 K": 0.2}, "undoped_conductivity_over_relaxation_time_by_axis_1e18_per_ohm_m_s": {"a": {"600 K": 0.015, "900 K": 0.21}, "c": {"600 K": 0.014, "900 K": 0.19}}, "undoped_carriers_of_each_sign_per_cm3": {"600 K": 8.7e+16, "900 K": 1.3e+18}, "fermi_level_above_the_conduction_band_bottom_eV": {"300 K": [-0.13, -0.07, 0.0, 0.13], "600 K": [-0.3, -0.18, -0.06, 0.12], "900 K": [-0.44, -0.31, -0.13, 0.1]}, "conductivity_mass_in_electron_masses": {"300 K": [0.58, 0.58, 0.58, 0.64], "600 K": [0.62, 0.62, 0.63, 0.68], "900 K": [0.67, 0.67, 0.68, 0.74]}, "seebeck_mass_in_electron_masses": {"300 K": [2.7, 2.7, 2.6, 2.0], "600 K": [2.3, 2.3, 2.2, 1.9], "900 K": [2.0, 2.0, 2.0, 1.8]}, "highest_power_factor_over_relaxation_time_1e10_W_per_m_K2_s": {"300 K": 29, "600 K": 55, "900 K": 74}, "doping_at_that_power_factor_per_cm3": {"300 K": 2e+20, "600 K": 4e+20, "900 K": 6e+20}, "seebeck_coefficient_at_that_power_factor_microvolt_per_K": {"300 K": -161, "600 K": -170, "900 K": -176}, "gap_of_these_bands_eV": 0.65}, "structure": {"cell": {"a": 4.399, "c": 24.271}, "sites": [["Tl", "3a", 0, 0, 0], ["Dy", "3b", 0, 0, 0.5], ["Te", "6c", 0, 0, 0.2384]], "relaxed_in": "r²SCAN+rVV10", "starting_structure": "a calculated one from the Materials Project"}, "ground_state": {"method": "r²SCAN+rVV10", "program": "our DFT code", "energy_above_hull_meV_per_atom": 0, "magnetic_order_without_4f_moments": "none"}, "notes_on_the_results": {"notes": ["The undoped crystal's own electrons and holes change the coefficient by 10 μV/K or more up to 10¹⁸ per cm³ at 600 K and up to 10¹⁹ at 900 K, and the second set's often at heavier doping and lower temperature too. Those values hang on the gap, and on giving electrons and holes the same relaxation time. r²SCAN usually makes a gap too narrow. In our DFT code and without spin–orbit coupling, HSE06 gives these bands a gap of 0.95 eV.", "The bands have a gap of 0.65 eV, against a gap of 0.78 eV without spin–orbit coupling. The 4f electrons of Dy are held in the core. That leaves out their moments, which would scatter the carriers, and their levels, which may lie in the gap and trap them.", "Within 0.3 eV of their bottom, the conduction bands have minima at the zone-boundary point k = (0, 0.5, 1) (3 valleys). Here k is in the reciprocal axes of the conventional cell. Valleys with a barrier of under 15 meV between them count as one.", "The undoped values hang on the gap, and the coefficient above all on the assumption that electrons and holes have the same relaxation time. At 600 K they hold only for a perfect crystal, since a real one's defects can outnumber so few carriers. At 300 K the gap is too wide for the sums to give them.", "The values without an axis are for grains of all orientations side by side. It can conduct under 5% as well along c as it does at best, so the coefficient there is of little use, and a few carriers of the other sign can set it.", "The remaining notes are on the crystal's structure and ground state.", "The ground state's band edges weren't searched for again with spin–orbit coupling, so its gap with that may be too wide."]}, "run_times": {"this_property": ["VASP, r²SCAN single point, 2 runs (4 atoms): 15 s (49 k-points, light settings) and 57 s (196 k-points) on 4 vCPUs (AMD EPYC).", "VASP, r²SCAN single point with band energies (4 atoms, 196 k-points, bands at 108 k-points): 2.7 min on 4 vCPUs (AMD EPYC).", "VASP, r²SCAN+SOC single point with band energies, 3 runs (4 atoms, 196 k-points): from 4.7 min (bands at 42 k-points) to 12 min (bands at 204 k-points) on 16 vCPUs (Intel Xeon), summing to 27 min.", "BoltzTraP2, band interpolation and Boltzmann transport (4 atoms, 5 bands, 336 irreducible k-points): 7 s on 4 vCPUs (AMD EPYC).", "BoltzTraP2, band interpolation and search for valleys (4 atoms, 5 bands, 336 irreducible k-points): 5 s on 4 vCPUs (AMD EPYC).", "Together these used 7.5 vCPU-hours."]}}